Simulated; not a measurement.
{"formula": "Mg5Ag6Zn", "space_group": "Immm", "property": "optical response and colour of a metal", "method": {"name": "r²SCAN", "program": "dft", "known_error": "In our tests on 21 metals, its reflectance near 633 nm missed the measured one by 4 percentage points in the median, but by 19 to 28 in copper, TiN and AuAl₂, and in an earlier test by 38 in VN."}, "notes": ["The spectrum is that of independent particles, without local fields or spin–orbit coupling. The free electrons' damping isn't calculated, but taken as 0.1 eV. The transitions between bands are smeared by 0.1 eV, and their lifetimes, which would smooth peaks and dips, are left out.", "A reflectance is a flat surface's at normal incidence, and the colour is that of its mirror reflection in daylight. They and ε are means over polarisations. The film is free-standing and has that mean ε, and the sunlight is AM1.5G. The sphere is far smaller than the wavelength, and a value for a range is a mean over photon energy. The dip is the lowest clear local minimum from 390 to 750 nm, and its place is only rough.", "r²SCAN puts the filled d bands of Ag too high, so any transitions from them begin too low, in a true metal by some tenths of an eV.", "The lowest plasmon is taken as the first energy at which ε₁ rises through zero with an ε₂ under 2, or under 5 if that zero is sharp. The strongest peak of energy loss can lie far higher. Over 8 eV ε₁ often grazes zero, so the plasmon can be many eV wide, and another zero could have counted. Its energy hasn't been tested against measurement."], "values": {"unscreened_plasma_energy_of_free_electrons_eV": 7.58, "least_unscreened_plasma_energy_over_polarisations_eV": 7.15, "polarisation_of_plasmon_and_onset": "none, as they are those of the mean ε", "lowest_plasmon_eV": 8.08, "interband_onset_eV": null, "reflectance_percent": {"450 nm": 79, "550 nm": 68, "633 nm": 59, "650 nm": 60}, "permittivity_at_633_nm": {"ε1": -6.4, "ε2": 15}, "dip_in_reflectance": {"wavelength_nm": 630, "reflectance_percent": 59}, "interband_ε2": {"0.5 eV": 61, "0.75 eV": 22, "1 eV": 8.2, "1.25 eV": 5.4, "1.5 eV": 5.6, "2 eV": 16, "3 eV": 5.2, "5 eV": 2.3}, "plasmonic_quality_−ε1/ε2_at_633_nm": 0.43, "colour_CIELAB": {"L*": 86, "a*": -4, "b*": -9, "C*": 10}, "sunlight_absorbed_by_an_opaque_piece_percent": 19, "daylight_through_a_10_nm_film_percent": 21, "width_of_hyperbolic_range_eV": 0.0, "absorption_of_a_small_sphere_in_water_um2_per_um3": {"400 to 700 nm": 13, "700 to 1350 nm": 2.6}, "mean_interband_ε2_from_800_to_2500_nm": 16}, "structure": {"cell": {"a": 4.618, "b": 6.578, "c": 13.872}, "sites": [["Mg", "2a", 0, 0, 0], ["Mg", "4i", 0, 0, 0.3276], ["Mg", "4j", 0.5, 0, 0.1657], ["Ag", "4h", 0, 0.2352, 0.5], ["Ag", "8l", 0, 0.2581, 0.1608], ["Zn", "2d", 0.5, 0, 0.5]], "relaxed_in": "r²SCAN", "starting_structure": "a calculated one from the Alexandria database"}, "ground_state": {"method": "r²SCAN", "program": "dft", "energy_above_hull_meV_per_atom": 5, "magnetic_order": "none"}, "notes_on_the_results": {"notes": ["The free electrons' plasma energy is 7.58 eV (7.8 along a, 7.7 along b and 7.1 along c). With the transitions between bands, the lowest plasmon lies at 8.08 eV, where the mean ε₁ rises through zero and ε₂, with the free electrons' part, is 1.3.", "Up to 8 eV, the mean ε₂ of the transitions between bands has a local peak of 20 at 2.2 eV. It is already over 1 at 0.3 eV, the lowest energy that is looked at, so no onset is given. A clear window, in which it stays under 1 just above the plasmon, is looked for only where the plasmon lies under 5 eV.", "At 633 nm, depending on the polarisation, it reflects 58% along a, 58% along b and 61% along c, a contrast of 3 points.", "Between 0.5 and 5 eV, a small sphere of it in water absorbs with its most prominent peak at 4.79 eV, where its cross-section for each volume is 198 μm² per μm³ and ε is −2.8 + 2.4i. The sphere's plasmon needs ε₁ near −3.5 and a small ε₂."]}, "run_times": {"this_property": ["r²SCAN single point with independent-particle optics (12 atoms, 320 k-points, 160-point k-mesh for the optics, 154 bands, k·p interpolation between the k-points): 3.1 min on 4 vCPUs (AMD EPYC)."]}}